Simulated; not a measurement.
{"formula": "Tl2O3", "space_group": "Ia-3", "property": "Bader charges", "method": {"name": "r²SCAN, with Bader's analysis of the density", "program": "our DFT code", "known_error": "In our tests on over 100 crystals, our DFT code's and VASP's mean charges of an element differed by 0.01 e in the median, and by about 0.3 e at most, in perchlorates, where our DFT code's match a calculation with all the electrons."}, "notes": ["A Bader charge is not an oxidation state: in a salt it's usually smaller, and in an alloy it also counts how the atoms share the space.", "Our own script averages the atoms' charges, and gives any maximum of the density on a bond between two like atoms of a non-metal or metalloid to those atoms.", "Electrons between the atoms, as in an electride, count as an atom's unless the density has a maximum there.", "The values leave out spin–orbit coupling."], "caution": "The crystal's structure or ground state is in some doubt; see the notes after the results.", "structure": {"cell": {"a": 10.604}, "sites": [["Tl", "8a", 0, 0, 0], ["Tl", "24d", 0.2831, 0, 0.25], ["O", "48e", 0.0958, 0.1387, 0.6329]], "relaxed_in": "r²SCAN", "starting_structure": "a measured one from the Crystallography Open Database"}, "values": {"mean_charges_e": {"Tl": 1.61, "O": -1.07}, "mean_basin_volumes_Å3": {"Tl": 16.8, "O": 13.7}}, "ground_state": {"method": "r²SCAN", "program": "our DFT code", "energy_above_hull_meV_per_atom": 0, "magnetic_order": "none"}, "notes_on_the_results": {"notes": ["The remaining notes are on the crystal's structure and ground state.", "Only estimates put some other structures of this formula higher, so one may still be lower. They rest partly on a stored DFT result in ABINIT's r²SCAN, shifted by a fit to the scale of our DFT code's r²SCAN, and partly on a structure that a learned potential relaxed, and DFT didn't.", "The ground state's bands, in r²SCAN, touch or overlap only slightly, and that functional can close a real gap.", "Spin–orbit coupling takes the ground state's density of states at the Fermi level from 0.05 to 0.00 per eV per atom."]}, "run_times": {"this_property": ["Our DFT code, r²SCAN single point with Bader charges (40 atoms, 6×6×6 k-mesh): 22 s on 16 vCPUs (AMD EPYC)."]}}